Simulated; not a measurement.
{"formula": "Mn2CoPt5", "space_group": "Pbam", "property": "relaxed structure and formation energy", "method": {"name": "r²SCAN", "program": "our DFT code", "known_error": "On magnetic metals in our tests, it missed measured formation enthalpies by 0.08 eV per atom and volumes by 2% on average. Its competing phases and elements may have used any of our builds. Put on one zero, their energies agreed within 0.13 meV per atom in nine of ten, but about one magnetic run in fifty ended in another state."}, "notes": ["A learned potential took the relaxation's first steps, and DFT finished it. No distortion of lower symmetry was looked for, except any that an order of spins or orbitals brings, so the crystal may be unstable against one.", "The values with spin–orbit coupling rest on a further run, with no atom moved and the spins started along c. All the others leave it out. In our tests on six compounds, our DFT code and VASP differed by 0.01 eV per atom on average in the coupling's effect on the formation energy.", "The hull is built from a list of measured and predicted phases of these elements, in the same method. Most of those were relaxed by a learned potential and then loosely by DFT, which in a few left the potential's cell as it was.", "In our tests the cohesive energies of 22 transition metals missed by 0.4 eV per atom on average, and a compound carries its elements' errors in proportion.", "The states at the Fermi level are averaged over about 0.1 eV.", "A label such as Pt1 counts that element's sites, in the structure's order.", "The formation energy is relative to antiferromagnetic δ-Mn (lower in r²SCAN than its usual form), ferromagnetic fcc Co (lower in r²SCAN than its usual form) and fcc Pt.", "Our list of phases has no other structure of this formula, so none was compared.", "r²SCAN puts the magnetic metals Cr, Fe and Co too low in energy beside many of their compounds, so one that has been made can seem unstable, most of all where that element is among its competing phases. In our tests, the formation energies of CoSb, Co₂P, Zr₂Co, HfCo₂, FeGe, FeSi and Cr₃Si lay about 0.1 to 0.2 eV per atom above measured ones, but those of Pt's alloys with Cr or Fe (CrPt₃, FePt, FePt₃ and Fe₃Pt) lay about as far below.", "A non-collinear magnetic order, of which none was calculated, may be lower.", "r²SCAN can give a metal moments that are too large, or that the real one lacks, and can choose the wrong order."], "values": {"formation_energy_eV_per_atom": -0.472, "energy_above_hull_meV_per_atom": 19, "cohesive_energy_eV_per_atom": 5.42, "band_gap_eV": 0.0, "states_at_fermi_level_per_eV_per_atom": 0.49, "unenhanced_sommerfeld_coefficient_mJ_per_K2_per_mol_of_atoms": 1.15, "density_g_per_cm3": 16.29, "volume_Å3_per_atom": 14.58, "magnetic_order": "antiferromagnetic", "kind_of_order_is_decided_in_this_method": true, "net_moment_μB_per_formula_unit": 0.0, "formation_energy_with_spin_orbit_eV_per_atom": -0.45, "band_gap_with_spin_orbit_eV": 0.0, "states_at_fermi_level_with_spin_orbit_per_eV_per_atom": 0.52, "dimensions_of_bonding": 3, "is_polar": false, "nearest_neighbours_Å": {"Co–Pt": 2.65, "Mn–Pt": 2.68}, "neighbours": {"Mn": "10 Pt at 2.68 to 2.81 Å and 2 Co at 2.78 Å [cuboctahedron]", "Co": "8 Pt (4 at 2.65, 2 at 2.70 and 2 at 2.75 Å) and 4 Mn at 2.78 Å [cuboctahedron]", "Pt1": "4 Mn at 2.71 Å, 6 Pt (4 at 2.75 and 2 at 2.79 Å) and 2 Co at 2.75 Å [cuboctahedron]", "Pt2": "2 Co at 2.65 Å, 4 Mn at 2.68 to 2.81 Å and 6 Pt (4 at 2.75 and 2 at 2.81 Å) [cuboctahedron]", "Pt3": "4 Mn (2 at 2.70 and 2 at 2.77 Å), 1 Co at 2.70 Å and 7 Pt (4 at 2.75, 1 at 2.79 and 2 at 2.81 Å) [cuboctahedron]"}, "shortest_distances_of_other_pairs_Å": {"Mn–Mn": 3.82, "Co–Co": 3.86}, "lowest_mixture_of_other_formulas": [{"formula": "MnPt3", "space_group": "Pm-3m", "share_of_atoms": 0.5, "formation_energy_eV_per_atom": -0.515, "structure_is_from": "the Materials Project"}, {"formula": "Mn3Pt5", "space_group": "Cmmm", "share_of_atoms": 0.333, "formation_energy_eV_per_atom": -0.642, "structure_is_by_analogy": true}, {"formula": "Co3Pt", "space_group": "P6_3/mmc", "share_of_atoms": 0.167, "formation_energy_eV_per_atom": -0.117, "structure_is_from": "the Materials Project"}], "energy_above_that_mixture_meV_per_atom": 19}, "structure": {"cell": {"a": 5.503, "b": 10.978, "c": 3.861}, "sites": [["Mn", "4g", 0.239, 0.374, 0], ["Co", "2b", 0, 0, 0.5], ["Pt", "2d", 0, 0.5, 0.5], ["Pt", "4g", 0.2331, 0.1179, 0], ["Pt", "4h", 0.0162, 0.7542, 0.5]], "relaxed_in": "r²SCAN", "before_relaxation": {"source": "a calculated one from the Alexandria database", "space_group": "Pbam", "cell": {"a": 5.505, "b": 11.023, "c": 3.86}, "sites": [["Mn", "4g", 0.2451, 0.3754, 0], ["Co", "2b", 0, 0, 0.5], ["Pt", "2d", 0, 0.5, 0.5], ["Pt", "4g", 0.2379, 0.1189, 0], ["Pt", "4h", 0.0109, 0.7549, 0.5]]}}, "run_times": {"relaxation_and_ground_state": ["The learned potential PET-OMat, first guess at the structure, which DFT may not use (16 atoms): 8 s on 4 vCPUs (AMD EPYC).", "Our DFT code, r²SCAN single point (16 atoms, 48 k-points, spin-polarised): 30 s on 4 vCPUs (Intel Xeon).", "Our DFT code, r²SCAN single point, 30 runs (spin-polarised): from 13 s (16 atoms, 140 k-points, light settings) to 2.0 min (32 atoms, 96 k-points, light settings) on 16 vCPUs, summing to 22 min.", "Our DFT code, r²SCAN relaxation, 2 runs (16 atoms, 180 k-points, spin-polarised): 50 s (5 steps) and 56 s (6 steps) on 16 vCPUs (Intel Xeon).", "Our DFT code, r²SCAN single point with band energies (16 atoms, 420 k-points, bands at 297 k-points, spin-polarised): 68 s on 16 vCPUs (AMD EPYC).", "Our DFT code, r²SCAN single point with density of states (16 atoms, 108 k-points, 864-point k-mesh for the density of states, spin-polarised): 71 s on 16 vCPUs (Intel Xeon).", "Our DFT code, r²SCAN+SOC single point with density of states (16 atoms, 108 k-points, 864-point k-mesh for the density of states): 3.3 min on 16 vCPUs (Intel Xeon).", "Together these used 8.0 vCPU-hours."]}}